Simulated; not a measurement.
{"formula": "Y3Ga5O12", "space_group": "Ia-3d", "property": "the elastic constants, and the bulk, shear and Young's moduli", "method": {"name": "small strains, starting from the crystal as relaxed in revPBE", "program": "our DFT code", "run_in": "revPBE", "as_run": ["Our DFT code strained the relaxed crystal, in revPBE."], "in_general": "The cell is strained slightly along each independent direction, its atoms are relaxed, and the elastic constants are read from the stresses, in the ground state's own method and magnetic order. The moduli are Hill's means for a dense polycrystal at 0 K. They say how a perfect crystal gives at first, and nothing of when it yields or breaks. Our DFT code, VASP or ABINIT gives the forces and stresses, and our own scripts fit the constants to them. Outside our DFT code they also relax the atoms, and they correct VASP's stress for its cutoff."}, "notes": ["Our DFT code strained the relaxed crystal, in revPBE."], "structure": {"cell": {"a": 12.495}, "sites": [["Y", "24c", 0.125, 0, 0.25], ["Ga", "16a", 0, 0, 0], ["Ga", "24d", 0.375, 0, 0.25], ["O", "96h", 0.0265, 0.0551, 0.6507]], "relaxed_in": "revPBE", "starting_structure": "a measured one from the Crystallography Open Database"}, "values": {"bulk_modulus_in_GPa": 144, "shear_modulus_in_GPa": 77, "Young's_modulus_in_GPa": 196}, "notes_on_the_results": {"notes": ["Elastic constants in GPa (atoms relaxed under strains of about 1%): C₁₁ = 236, C₁₂ = 97.7, C₄₄ = 82.6.", "A polycrystal, by Hill's mean: bulk modulus 144 GPa, shear modulus 77.0 GPa, Young's modulus 196 GPa, Poisson's ratio 0.27."]}, "run_times": {"this_calculation": ["Our DFT code, revPBE relaxation in a fixed cell for the elastic constants, 2 runs (80 atoms, 3×3×3 k-mesh, 6 steps): 99 s to 3.1 min each on 16 vCPUs."]}}